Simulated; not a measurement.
{"formula": "ScMn2B6", "space_group": "Immm", "property": "altermagnetism and spin splitting", "method": {"name": "r²SCAN", "program": "dft", "known_error": "Its classing of a given order agreed with a second analysis for all 137 antiferromagnets in our tests, so it is as sure as the calculated order and structure."}, "notes": ["The remaining notes are on the crystal's structure and ground state.", "r²SCAN can give a metal moments that are too large, or that the real one lacks, and can choose the wrong order."], "structure": {"cell": {"a": 3.039, "b": 6.264, "c": 8.237}, "sites": [["Sc", "2a", 0, 0, 0], ["Mn", "4j", 0.5, 0, 0.3461], ["B", "4h", 0, 0.1485, 0.5], ["B", "8l", 0, 0.2396, 0.3047]], "relaxed_in": "r²SCAN", "starting_structure": "a calculated one from the Alexandria database"}, "values": {"is_altermagnet": false, "largest_spin_moment_within_a_sphere_μB": 1.78}, "ground_state": {"method": "r²SCAN", "program": "dft", "energy_above_hull_meV_per_atom": 66, "magnetic_order": "antiferromagnetic"}, "notes_on_the_results": {"notes": ["In the calculated order, spins are parallel out to 3.04 Å, and opposed in all of the Mn–Mn pairs at 3.82 Å and in none at 3.96 Å. The real crystal's pattern can be another.", "It isn't an altermagnet, since a translation takes one spin's atoms to the other's, which makes the two spins' bands the same at every k-point. None of the orders that were searched is one."]}}